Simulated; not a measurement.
{"formula": "CaLa8Rh4", "space_group": "C2/m", "property": "electric field gradients and quadrupole couplings", "method": {"name": "r²SCAN", "program": "dft", "known_error": "In our tests on 74 crystals, 83 quadrupole couplings of various elements lay typically 10% from the measured ones, and within 25% four times in five, though small ones can be far off."}, "notes": ["The gradients are for atoms at rest. Vzz is the tensor's principal value of largest size. A coupling is the size of eQVzz/h, for the isotope's tabulated quadrupole moment Q (Stone, IAEA, INDC(NDS)-0833, 2021). A site's number counts its element's sites in the structure's order."], "caution": "Some of these results are doubtful; see the notes after them.", "structure": {"cell": {"a": 20.436, "b": 4.228, "c": 13.836, "beta": 131.76}, "sites": [["Ca", "2a", 0, 0, 0], ["La", "4i", 0.0417, 0, 0.7375], ["La", "4i", 0.2911, 0, 0.9285], ["La", "4i", 0.3356, 0, 0.6589], ["La", "4i", 0.3646, 0, 0.4086], ["Rh", "4i", 0.1456, 0, 0.4623], ["Rh", "4i", 0.3371, 0, 0.1771]], "relaxed_in": "r²SCAN", "starting_structure": "a calculated one from the Alexandria database"}, "values": {"sites": {"Ca": {"Vzz_1e21_V_per_m2": 1.07, "asymmetry": 0.57, "isotope": "43Ca", "quadrupole_coupling_size_MHz": 1.06, "highest_NQR_line_MHz": 0.219}, "La1": {"Vzz_1e21_V_per_m2": 4.04, "asymmetry": 0.29, "Vzz_axis": "at 87° to its shortest bond (to Rh)", "isotope": "139La", "quadrupole_coupling_size_MHz": 20.1, "highest_NQR_line_MHz": 4.28}, "La2": {"Vzz_1e21_V_per_m2": 2.92, "asymmetry": 0.09, "Vzz_axis": "at 65° to its shortest bond (to Rh)", "isotope": "139La", "quadrupole_coupling_size_MHz": 14.6, "highest_NQR_line_MHz": 3.12}, "La3": {"Vzz_1e21_V_per_m2": 3.12, "asymmetry": 0.59, "Vzz_axis": "at 49° to its shortest bond (to Rh)", "isotope": "139La", "quadrupole_coupling_size_MHz": 15.5, "highest_NQR_line_MHz": 3.21}, "La4": {"Vzz_1e21_V_per_m2": 5.39, "asymmetry": 0.05, "Vzz_axis": "at 72° to its shortest bond (to Rh)", "isotope": "139La", "quadrupole_coupling_size_MHz": 26.9, "highest_NQR_line_MHz": 5.75}, "Rh1": {"Vzz_1e21_V_per_m2": -2.19, "asymmetry": 0.52}, "Rh2": {"Vzz_1e21_V_per_m2": 2.78, "asymmetry": 0.59}}}, "ground_state": {"method": "r²SCAN", "program": "dft", "energy_above_hull_meV_per_atom": 26, "magnetic_order": "none"}, "notes_on_the_results": {"notes": ["At Ca, Rh1 and Rh2, a coarser mesh of k-points may change the gradient by up to a quarter, or by 0.04 × 10²¹ V/m² where it is small."]}, "run_times": {"this_property": ["r²SCAN single point with electric field gradients, 2 runs (13 atoms): 17 s (192 k-points) and 26 s (480 k-points) on 16 vCPUs (AMD EPYC)."]}}